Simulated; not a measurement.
{"formula": "MgCdGe2As4", "space_group": "I-4", "property": "point defect", "of": {"defect": "Cd vacancy"}, "method": {"name": "r²SCAN+rVV10 supercell at one k-point, searched from several starting structures in PBEsol, corrected for its size, and set against HSE06's band edges", "program": "VASP 6.6.1, with our DFT code for the band edges and the permittivity, and pydefect 0.10.1 for the correction", "known_error": "This sort of defect wasn't checked systematically, but donors' levels deeper than 0.1 eV were 0.4 eV from measured ones on average, and anion vacancies' 0.6 eV; formation energies were 0.5 eV off for Schottky and Frenkel pairs, nearly all in halides, and a like calculation of neutral oxygen vacancies was 0.8 eV off."}, "notes": ["Charges from +2 to −2 were calculated, in a supercell of 48 atoms whose images lie 10.9 Å apart. There, at one mean-value k-point, away from Γ, VASP relaxed 16 defect structures with PBEsol, and then, with r²SCAN+rVV10, the best at each charge that the defect held. A relaxation stops, often at its first step in the second functional, once it is predicted to gain under 4 meV more in the first or 8 meV in the second, and that gain is counted. One that runs out of steps may have up to 50 meV left. The size correction (after Kumagai and Oba) uses a static permittivity of 13.7 to 13.9 by axis."], "caution": "Some of these results are doubtful; see the notes after them.", "structure": {"cell": {"a": 5.949, "c": 11.142}, "sites": [["Mg", "2a", 0, 0, 0], ["Cd", "2c", 0, 0.5, 0.25], ["Ge", "2b", 0, 0, 0.5], ["Ge", "2d", 0, 0.5, 0.75], ["As", "8g", 0.2232, 0.2532, 0.6232]], "relaxed_in": "r²SCAN+rVV10", "starting_structure": "a calculated one from the Open Quantum Materials Database"}, "values": {"host_band_gap_eV": 1.11, "stable_charges": [2, -1, -2], "further_charges_may_be_stable": true, "transition_levels": [{"charges": "+2/-1", "above_valence_band_eV": 0.09, "below_conduction_band_eV": 1.03}, {"charges": "-1/-2", "above_valence_band_eV": 0.24, "below_conduction_band_eV": 0.87}], "formation_energy_with_fermi_level_at_valence_band_top_eV": {"+2": 2.19, "+1": 2.41, "0": 2.41, "-1": 2.44, "-2": 2.69}, "formation_energy_with_fermi_level_in_mid_gap_eV": 1.57, "growth_for_these_energies": {"favours_the_defect": "most", "chemical_potentials_from_elements_at_0_K_eV": {"Cd": -0.35}, "in_equilibrium_with": ["the phases into which the crystal would decompose, in its place", "solid GeAs₂ from the Materials Project", "solid CdGeAs₂ from the Materials Project"]}, "unpaired_electrons": {"+2": 0, "-1": 1, "-2": 0}}, "ground_state": {"method": "r²SCAN+rVV10", "program": "our DFT code", "energy_above_hull_meV_per_atom": 6, "magnetic_order": "none"}, "notes_on_the_results": {"notes": ["Aligned by the mean electrostatic potential, HSE06's valence-band top lies 0.16 eV below r²SCAN+rVV10's, and its conduction-band bottom 0.18 eV above r²SCAN+rVV10's, whose gap is 0.78 eV with the supercell's settings. Unless it is said below, a deep level stays put while those edges move, so its depth changes by that edge's shift.", "The level (+2/−1) takes more than one electron at once (negative U), and there the charge +1 lies 0.14 eV higher and 0 lies 0.05 eV higher. At a charge of −1 the hole has a wide orbital made of the band's own states, so that hole's energy is counted from the valence-band top, and moves with it from r²SCAN to HSE06.", "At a charge of −2, its 4 nearest As (at first 2.64 Å away) move about 0.35 Å inwards. At a charge of −1, with one unpaired electron and 45% of the atoms' spin on two As, its 4 nearest As (at first 2.64 Å away) move about 0.3 Å inwards. At a charge of +2, one As atom nearby moves 2.6 Å, into the empty site, and then has 3 As at 2.48 to 2.56 Å.", "At a charge of 0 it or the atoms near it can rearrange, but the best such structure that was found misses being stable by 0.05 eV where it comes nearest: one As atom nearby moves 2.6 Å, into the empty site, and then has 3 As at 2.48 to 2.57 Å.", "These energies put the crystal 6 meV per atom above its competing phases of other formulas, which is within the functional's error, so it is taken as level with them, which narrows the chemical potentials' range or fixes them.", "The following capture's numbers are only for information, and aren't settled, since a carrier has a wide orbital, which so small a cell confines. At a charge of −1 the defect can capture an electron from the conduction-band bottom, which frees 0.87 eV. The atoms then move, by 2.1 amu^½ Å in mass-weighted distance, and give 0.15 eV to phonons, so the emission peaks at 0.72 eV. Of that relaxation, 0.05 eV is the correction for the cell's size, mostly for the ions' polarisation beyond it. The motion and its forces are only those within the cell. By the forces that set off that motion, the phonons' mean energy is 22 meV, and so the Huang–Rhys factor is 7.0. That makes the band 0.14 eV wide at half its height in the cold, and 0.22 eV at 300 K. The two states' parabolas cross 0.84 eV up, which is the classical barrier to capture without light. Any error in HSE06's gap passes into these energies.", "At a charge of 0 or above, the vacancy's holes can bond the anions around it in many ways. So further starting structures brought those anions together, or moved one towards the empty site. The most promising new structures, if any, were also relaxed in r²SCAN+rVV10, and count where it finds them clearly lower. A still lower one isn't ruled out. That near the valence-band top, and at so high a charge, (+2/−1) may not lie in the gap at all, given the error of the correction for the cell's size.", "At a charge of +2 it has in effect become As on Cd's site beside a vacancy of As. No barrier to that change was calculated, so a plain vacancy may persist, with other levels. Only the nearest neighbours are listed, so longer bonds may be left out.", "The remaining notes are on the crystal's structure and ground state.", "At its size, the gap in r²SCAN+rVV10 is typically 20 to 40% too narrow, by our tests, and can be under half the real one."]}, "run_times": {"this_property": ["Our DFT code, r²SCAN single point, 2 runs (8 atoms): 10 s (4×4×4 k-mesh) and 13 s (200 k-points) on 4 vCPUs.", "Our DFT code, r²SCAN single point with band energies, 3 runs (8 atoms): from 9 s (128 k-points, bands at 3 k-points) to 23 s (128 k-points, bands at 97 k-points) on 4 vCPUs, summing to 45 s.", "Our DFT code, HSE06 single point with band energies (8 atoms, 75 k-points, bands at 2 k-points): 60 s on 16 vCPUs (AMD EPYC).", "Our DFT code, r²SCAN DFPT Γ-point phonons, permittivity and Born charges with their ground state (8 atoms, 200 k-points, further k-points of its own for the field's response): 2.7 min on 16 vCPUs (AMD EPYC).", "pydefect, finite-size charge corrections, 16 runs: 2 to 3 s each on 4 vCPUs, summing to 42 s.", "Its runs, timed or not, include those on the perfect crystal, and any on an element, but not those behind its hull of competing phases."]}}